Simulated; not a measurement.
{"material": "amorphous SiO₂/largely crystalline HfO₂ with an oxide layer of 50% Ba and 50% La", "family": "dipole layers between amorphous silica and largely crystalline hafnia", "design": {"dopant": "Ba", "codopant": "La", "share": 50}, "added_cations_1e14_per_cm2": {"Ba": 3.63, "La": 3.63}, "method": "Learned potentials made this structure. NEP89 quenched the two films, and PET-MAD relaxed them, and then, with every mass set to 25 u, melted the middle of the stack at 5000 K, held it at 3200 K for 4.5 ps, cooled it to 1400 K in 9 ps and then to 100 K, and relaxed it. r²SCAN at 500 eV (PAW, Γ point, dipole correction) then relaxed it for up to 12 steps, towards 0.12 eV/Å. Atoms tagged 0 stayed where the potentials put them, and those tagged 2 moved as one body. The undoped stacks' and crystalline oxides' values were calculated beforehand in the DFT code, with the same PAW files. A threshold shift is the vacuum step of a blank, which is the same stack with a layer of HfO₂, less this stack's.", "check_against_measurements": "This method missed its check: for six elements, differences between mean shifts were 0.32 V off, where 0.25 was allowed and predicting no change gives 0.44. That supports a large change's direction, and not its size. The other quantities are unchecked. No measured shift was compared for Ba.", "limits": "There is no silicon channel, gate metal or fixed charge, and the layer was put at the interface by hand. The potentials have no explicit long-range electrostatics. PET-MAD's energies favour large dipoles more than r²SCAN's do, so it probably exaggerates differences between layers. The slab's free faces can set its gap. The melt's height is fixed by an assumed volume for each oxide, which the added thickness mostly repeats.", "note": "This is one small glass. Its step scatters from glass to glass by 0.6 to 1.2 V, depending on the layer, so only the mean of many is a prediction. A state's shares are as the DFT code divides it among the atoms, and another division would give other shares.", "zero_of_the_shifts": "The blank only adds HfO₂ to HfO₂, which should shift nothing, yet its vacuum step lies 0.26 ± 0.05 V from that of the stack with no layer, for an unknown cause. So the zero of these shifts is unsure by about that much, and those from the blank were mostly more negative than the measured ones.", "threshold_shift_of_all_cells_V": {"mean": -1.017, "standard_error": 0.071, "cells": 128, "mean_from_the_stack_with_no_layer": -0.752}, "r2SCAN": {"vacuum_step_hafnia_less_silica_eV": 0.365, "slab_gap_eV": 3.111, "highest_filled_state_shares": {"O": 0.95, "Si": 0.0, "Hf": 0.03, "Ba": 0.02, "La": 0.01}, "lowest_empty_state_shares": {"O": 0.66, "Si": 0.33, "Hf": 0.0, "Ba": 0.01, "La": 0.0}, "threshold_shift_V": -1.885, "largest_force_left_eV_per_angstrom": 0.131, "dopants": {"Ba": {"effective_coordination_number": 5.76, "oxygen_bond_angstrom": 2.705, "share_of_its_oxygens_on_Si": 0.55, "share_of_its_oxygens_on_Hf": 0.5}, "La": {"effective_coordination_number": 5.36, "oxygen_bond_angstrom": 2.43, "share_of_its_oxygens_on_Si": 0.11, "share_of_its_oxygens_on_Hf": 0.89}}, "Si_O_Si_bridges": 44, "oxygens_on_one_Si": 7, "O_O_bonds": 0}, "structure_from_the_learned_potentials": {"cell_angstrom": [10.5, 10.5, 30.0], "elements": "O Si O Si O O O Si O O Si Si O O Si Si O Si O Si O O O O O O Si O O Si Si O Si O O O O O O O O O Si O Si Si Si Si O O O O O O O O Si Si O O O O Si Si O O Si O O O O Si O O Hf O Hf O O O O O O O Hf Hf O Hf O O O O O O O O O O O Hf O Hf O O O Hf Hf O Hf O Hf O O O O Hf O O O O O Hf Hf Hf O Hf O Hf O O O O O Hf Hf O Hf Hf Hf O Hf O Hf O O O Ba Ba O La O O La Ba O Ba La La O O O O", "tags": "100110101110011100010110001110011100100000011001011110001000101100111110121121111111111222122111222222212111222122212121222111112221211222211122111111111111111111", "positions_angstrom": [[8.076, 0.372, 13.889], [8.084, 5.656, 6.74], [2.458, 1.23, 7.937], [1.193, 0.79, 12.487], [4.032, 6.07, 10.068], [4.621, 7.228, 5.646], [2.377, 2.776, 10.006], [8.967, 0.831, 7.325], [3.686, 6.541, 12.716], [5.91, 8.121, 10.689], [2.821, 3.188, 11.477], [7.81, 8.662, 6.942], [7.625, 8.585, 8.575], [8.567, 6.863, 10.798], [3.0, 6.134, 11.379], [6.216, 8.824, 9.374], [8.011, 5.58, 8.369], [2.859, 3.557, 5.908], [8.404, 7.239, 6.414], [8.453, 4.039, 11.865], [5.014, 1.647, 7.383], [9.899, 9.263, 14.58], [0.056, 1.294, 13.509], [6.356, 9.006, 6.31], [0.539, 3.223, 8.105], [4.599, 8.04, 8.109], [5.845, 2.697, 11.372], [9.205, 4.412, 10.433], [6.833, 4.03, 11.532], [5.016, 5.669, 6.06], [3.93, 6.607, 8.535], [8.768, 2.59, 15.003], [1.239, 7.385, 9.351], [2.181, 4.675, 11.711], [9.648, 1.973, 6.376], [4.716, 5.544, 7.638], [0.786, 0.563, 10.919], [10.43, 6.488, 9.093], [6.643, 5.344, 5.976], [5.637, 10.237, 8.899], [2.336, 6.854, 8.293], [2.965, 3.714, 7.519], [6.07, 1.26, 8.53], [6.008, 1.596, 12.462], [9.187, 8.066, 11.687], [10.417, 3.417, 6.586], [4.815, 8.59, 6.58], [0.744, 8.65, 13.845], [9.85, 0.458, 8.619], [9.41, 9.336, 10.72], [1.503, 7.768, 14.925], [2.303, 2.01, 12.488], [1.812, 7.106, 10.829], [3.967, 4.629, 5.313], [7.546, 1.38, 7.883], [0.984, 8.976, 9.185], [8.31, 9.285, 14.162], [3.644, 0.997, 6.795], [3.87, 9.921, 6.364], [9.304, 4.615, 6.356], [4.389, 3.43, 11.583], [1.226, 3.705, 5.604], [9.051, 5.807, 9.627], [8.996, 1.735, 13.677], [8.76, 9.914, 6.537], [3.258, 1.998, 5.548], [0.022, 10.123, 9.831], [8.047, 8.465, 12.768], [5.955, 2.208, 9.811], [8.775, 2.49, 12.253], [1.907, 0.833, 16.392], [2.073, 2.758, 8.471], [8.27, 8.28, 21.106], [3.228, 9.118, 22.866], [7.112, 10.202, 20.833], [6.217, 6.404, 18.454], [1.476, 8.004, 23.151], [1.651, 8.072, 21.078], [2.829, 4.563, 18.184], [3.884, 10.422, 18.591], [9.221, 0.006, 20.208], [4.555, 2.585, 20.978], [4.512, 5.194, 20.215], [2.855, 7.334, 18.549], [3.429, 0.746, 20.447], [3.233, 6.891, 20.439], [1.407, 0.139, 20.416], [10.226, 0.091, 24.254], [8.475, 4.189, 24.68], [4.974, 4.188, 24.687], [1.411, 2.83, 21.089], [8.478, 1.383, 24.629], [1.478, 9.443, 24.678], [5.024, 7.706, 21.031], [1.705, 5.425, 20.491], [7.92, 5.393, 20.616], [10.225, 9.118, 22.864], [8.475, 9.44, 24.68], [4.975, 6.631, 24.63], [3.227, 5.338, 24.256], [10.223, 1.341, 22.669], [3.228, 0.088, 24.256], [1.473, 6.632, 24.623], [6.909, 8.921, 19.184], [1.472, 1.384, 24.626], [10.43, 1.65, 20.27], [9.916, 5.176, 20.74], [5.11, 10.313, 20.965], [6.726, 0.089, 24.256], [3.228, 3.869, 22.865], [8.474, 2.753, 23.154], [3.796, 3.213, 16.201], [6.722, 3.87, 22.866], [3.228, 1.342, 22.674], [4.976, 9.439, 24.683], [1.957, 2.626, 17.201], [6.72, 6.592, 22.674], [5.452, 5.859, 15.825], [6.723, 9.12, 22.864], [8.822, 2.842, 20.998], [10.226, 6.591, 22.67], [8.474, 8.004, 23.154], [6.724, 5.338, 24.258], [4.69, 4.633, 17.238], [6.833, 1.107, 19.458], [0.043, 8.883, 20.123], [2.903, 2.198, 19.009], [6.645, 7.181, 16.661], [1.479, 4.19, 24.68], [3.227, 6.592, 22.672], [4.979, 1.382, 24.632], [0.129, 1.972, 18.318], [8.477, 6.63, 24.624], [3.0, 3.862, 20.176], [6.77, 7.031, 20.278], [10.227, 3.867, 22.865], [4.976, 8.002, 23.155], [1.478, 2.753, 23.152], [10.227, 5.338, 24.253], [6.289, 3.648, 17.774], [5.829, 10.231, 18.092], [7.432, 8.566, 15.259], [4.975, 2.751, 23.156], [6.724, 1.344, 22.672], [1.628, 9.849, 13.134], [10.08, 6.917, 19.777], [0.689, 5.243, 13.991], [6.15, 6.468, 12.745], [6.82, 0.645, 16.725], [6.629, 3.37, 20.084], [0.48, 8.874, 18.194], [8.431, 6.126, 16.604], [2.674, 9.2, 17.035], [9.454, 0.172, 16.96], [10.029, 4.461, 18.942], [5.494, 1.626, 14.874], [8.751, 3.965, 16.944], [0.881, 6.137, 17.964], [0.718, 4.105, 16.381], [8.808, 5.061, 13.021], [5.205, 8.716, 16.876], [0.012, 7.756, 12.617]]}, "structure_after_r2SCAN": {"cell_angstrom": [10.5, 10.5, 30.0], "elements": "O Si O Si O O O Si O O Si Si O O Si Si O Si O Si O O O O O O Si O O Si Si O Si O O O O O O O O O Si O Si Si Si Si O O O O O O O O Si Si O O O O Si Si O O Si O O O O Si O O Hf O Hf O O O O O O O Hf Hf O Hf O O O O O O O O O O O Hf O Hf O O O Hf Hf O Hf O Hf O O O O Hf O O O O O Hf Hf Hf O Hf O Hf O O O O O Hf Hf O Hf Hf Hf O Hf O Hf O O O Ba Ba O La O O La Ba O Ba La La O O O O", "tags": "100110101110011100010110001110011100100000011001011110001000101100111110121121111111111222122111222222212111222122212121222111112221211222211122111111111111111111", "positions_angstrom": [[8.07, 0.524, 13.606], [8.084, 5.656, 6.74], [2.458, 1.23, 7.937], [1.178, 0.865, 12.474], [4.044, 6.094, 10.062], [4.621, 7.228, 5.646], [2.373, 2.736, 9.991], [8.967, 0.831, 7.325], [3.608, 6.514, 12.728], [5.909, 8.147, 10.717], [2.825, 3.215, 11.435], [7.81, 8.662, 6.942], [7.625, 8.585, 8.575], [8.527, 6.953, 10.757], [2.998, 6.136, 11.352], [6.236, 8.844, 9.408], [8.011, 5.58, 8.369], [2.859, 3.557, 5.908], [8.404, 7.239, 6.414], [8.376, 4.176, 11.837], [5.014, 1.647, 7.383], [9.814, 9.433, 14.532], [0.041, 1.478, 13.409], [6.356, 9.006, 6.31], [0.539, 3.223, 8.105], [4.599, 8.04, 8.109], [5.835, 2.796, 11.332], [9.223, 4.51, 10.454], [6.783, 4.161, 11.414], [5.016, 5.669, 6.06], [3.93, 6.607, 8.535], [8.708, 2.653, 14.948], [1.236, 7.388, 9.352], [2.149, 4.687, 11.589], [9.648, 1.973, 6.376], [4.716, 5.544, 7.638], [0.802, 0.571, 10.904], [10.43, 6.488, 9.093], [6.643, 5.344, 5.976], [5.637, 10.237, 8.899], [2.336, 6.854, 8.293], [2.965, 3.714, 7.519], [6.07, 1.26, 8.53], [5.97, 1.757, 12.473], [9.095, 8.153, 11.678], [10.417, 3.417, 6.586], [4.815, 8.59, 6.58], [0.619, 8.761, 13.824], [9.85, 0.458, 8.619], [9.347, 9.413, 10.7], [1.344, 7.849, 14.904], [2.356, 2.027, 12.45], [1.809, 7.123, 10.827], [3.967, 4.629, 5.313], [7.546, 1.38, 7.883], [0.984, 8.976, 9.185], [8.244, 9.509, 14.072], [3.644, 0.997, 6.795], [3.87, 9.921, 6.364], [9.304, 4.615, 6.356], [4.372, 3.534, 11.489], [1.226, 3.705, 5.604], [9.029, 5.874, 9.631], [8.961, 1.877, 13.588], [8.76, 9.914, 6.537], [3.258, 1.998, 5.548], [0.019, 10.131, 9.836], [7.97, 8.526, 12.78], [5.95, 2.222, 9.792], [8.742, 2.65, 12.183], [2.294, 1.379, 15.943], [2.073, 2.758, 8.471], [8.369, 8.85, 20.743], [3.221, 9.641, 22.481], [7.178, 10.86, 20.436], [6.51, 6.781, 18.296], [1.469, 8.527, 22.766], [1.65, 8.588, 20.677], [2.46, 4.901, 17.832], [3.431, 10.579, 18.472], [9.188, 0.519, 19.78], [4.554, 3.174, 20.615], [4.388, 5.674, 19.384], [2.655, 7.663, 18.101], [3.255, 1.25, 20.137], [3.144, 7.39, 19.99], [1.277, 0.633, 20.162], [10.22, 0.614, 23.869], [8.468, 4.712, 24.295], [4.967, 4.711, 24.303], [1.401, 3.273, 20.699], [8.471, 1.906, 24.244], [1.471, 9.966, 24.293], [4.99, 8.155, 20.612], [1.706, 5.887, 20.256], [7.972, 5.927, 20.434], [10.219, 9.642, 22.48], [8.468, 9.964, 24.295], [4.969, 7.154, 24.246], [3.221, 5.861, 23.871], [10.216, 1.864, 22.285], [3.221, 0.611, 23.872], [1.466, 7.156, 24.238], [6.948, 9.456, 18.842], [1.465, 1.907, 24.242], [10.374, 2.157, 19.893], [9.937, 5.651, 20.385], [5.137, 10.923, 20.3], [6.719, 0.612, 23.872], [3.222, 4.392, 22.48], [8.468, 3.276, 22.769], [3.585, 3.915, 15.805], [6.715, 4.393, 22.482], [3.221, 1.865, 22.289], [4.97, 9.963, 24.299], [1.814, 3.078, 16.862], [6.714, 7.115, 22.29], [5.336, 6.397, 15.656], [6.717, 9.643, 22.479], [8.791, 3.323, 20.642], [10.219, 7.114, 22.285], [8.468, 8.527, 22.769], [6.718, 5.861, 23.873], [4.475, 5.166, 17.021], [6.979, 1.701, 19.041], [-0.022, 9.357, 19.787], [2.933, 2.601, 18.643], [6.57, 7.641, 16.54], [1.472, 4.714, 24.295], [3.22, 7.115, 22.288], [4.973, 1.906, 24.248], [0.11, 2.329, 17.918], [8.47, 7.153, 24.239], [2.938, 4.33, 19.775], [6.868, 7.595, 20.04], [10.22, 4.39, 22.48], [4.969, 8.525, 22.77], [1.471, 3.276, 22.768], [10.22, 5.862, 23.868], [6.099, 4.153, 17.394], [5.419, 10.559, 18.043], [7.303, 9.092, 15.261], [4.968, 3.275, 22.772], [6.718, 1.867, 22.288], [1.579, 9.939, 13.175], [10.082, 7.378, 19.402], [0.71, 5.424, 13.75], [6.088, 6.521, 12.927], [6.097, 1.071, 16.575], [6.608, 3.98, 19.665], [0.308, 9.418, 17.844], [8.364, 6.562, 16.164], [2.407, 9.646, 16.694], [8.718, 0.614, 16.993], [9.885, 4.889, 18.583], [4.746, 1.869, 14.723], [8.574, 4.402, 16.55], [0.638, 6.62, 17.452], [0.499, 4.452, 15.986], [8.65, 5.202, 13.012], [5.006, 8.992, 16.869], [-0.053, 7.88, 12.568]]}, "run_times": ["melt and quench of 2 cells with the learned potential PET-MAD, 64 runs (162 atoms): 1,986 to 5,332 s each on 4 vCPUs (AMD EPYC, Intel Xeon).", "r²SCAN relaxation, 128 runs (162 atoms): 138 to 1,000 s each on 16 vCPUs (AMD EPYC, Intel Xeon).", "HSE06 single point, 4 runs (162 atoms): 457 to 751 s each on 16 vCPUs (AMD EPYC)."]}